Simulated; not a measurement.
{"formula": "Cu2MgSiTe3S", "space_group": "Cm", "property": "self-trapping of a carrier as a small polaron", "of": {"carrier": "hole"}, "method": {"name": "r²SCAN+rVV10 supercell at one k-point, searched from several distortions in PBEsol, with the carrier's self-interaction avoided by taking its energy from an orbital of the distorted, neutral cell and its forces from a run with a twentieth of it", "program": "VASP 6.6.1, with our DFT code for the permittivities", "known_error": "In 34 cases in oxides and halides, of which only three were free holes, it agreed with measurement on whether a carrier traps itself."}, "notes": ["A starting distortion around a single atom was calculated for Cu, Te and S, and for no other element.", "Only a few of the crystal's bonds and sites were distorted, so a trap elsewhere isn't ruled out.", "The values leave out spin–orbit coupling.", "The remaining notes are on the crystal's structure and ground state.", "r²SCAN+rVV10 puts Cu's and Ag's filled d levels too high, so such a compound's gap is typically 0.6 to 1.1 eV too narrow, and can close."], "structure": {"cell": {"a": 8.384, "b": 8.391, "c": 6.968, "beta": 125.8}, "sites": [["Cu", "4b", 0, 0.225, 0], ["Mg", "2a", 0.4545, 0, 0.4455], ["Si", "2a", 0.0048, 0, 0.4664], ["Te", "2a", 0.6314, 0, 0.2041], ["Te", "4b", 0.1253, 0.2365, 0.7413], ["S", "2a", 0.0916, 0, 0.2256]], "relaxed_in": "r²SCAN+rVV10", "starting_structure": "a calculated one from the Open Quantum Materials Database"}, "values": {"trapping_energy_eV": 0.0}, "ground_state": {"method": "r²SCAN+rVV10", "program": "our DFT code", "energy_above_hull_meV_per_atom": 87, "magnetic_order": "none"}, "notes_on_the_results": {"notes": ["The supercell has 48 atoms, and its images lie 10.9 Å apart. In that cell, at one mean-value k-point, away from Γ, VASP relaxed seven starting distortions with PBEsol, in which none bound the hole, and then the likeliest of them with r²SCAN+rVV10. In r²SCAN+rVV10, at that k-point, the undistorted cell's highest filled orbital is 56% on Cu, 35% on Te and 8% on S, counting only what lies within spheres about the atoms.", "No self-trapped hole was found. From the likeliest starting structure it spread too far to count as localised in both functionals, even when the forces that it exerts on the atoms were artificially increased. So the trapping energy is given as 0. A large polaron, wider than the cell, isn't ruled out."]}, "run_times": {"this_property": ["Our DFT code, r²SCAN single point, 2 runs (8 atoms): 10 s (60 k-points) and 24 s (200 k-points) on 4 vCPUs (AMD EPYC).", "Our DFT code, r²SCAN single point with band energies, 2 runs (8 atoms, 60 k-points): 10 s (bands at 21 k-points) and 30 s (bands at 106 k-points) on 4 vCPUs (AMD EPYC).", "Our DFT code, r²SCAN DFPT Γ-point phonons, permittivity and Born charges with their ground state (8 atoms, 120 k-points, further k-points of its own for the field's response): 71 s on 16 vCPUs (AMD EPYC)."]}}